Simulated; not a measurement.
{"formula": "Mn2Te3Se", "space_group": "Pm", "property": "plasma frequency and Fermi velocity", "method": {"name": "r²SCAN+rVV10", "program": "The DFT code and BoltzTraP2 26.3.1", "known_error": "In our tests on 28 metals, its plasma frequencies missed the measured ones by 13% in the median and were mostly too high, most of all in the magnets Fe and FeSn, at 1.7 and 2.6 times the measured."}, "notes": ["BoltzTraP2 interpolated the bands from 999 irreducible k-points. The sums over the Fermi surface are at 300 K, without spin–orbit coupling. The plasma frequency is Drude's, unscreened. All electrons are taken to have one mean free path λ, which isn't calculated. Correlations that make electrons heavier are left out.", "These are the figures of the magnetic order that is given, and can change much with that order.", "The remaining notes are on the crystal's structure and ground state.", "Without a U, r²SCAN+rVV10 can turn an insulating sulfide or selenide with moments into a metal, as r²SCAN did GaV₄S₈ in our tests, though most such metals had no gap in HSE06 either.", "r²SCAN+rVV10 can give a metal moments that are too large, or that the real one lacks, and can choose the wrong order.", "r²SCAN's large moments on Mn made several metals' volumes over 5% too large in our tests."], "values": {"plasma_frequency_eV": 3.49, "rms_fermi_velocity_1e5_m_per_s": 5.33, "resistivity_times_mean_free_path_1e-16_ohm_m2": 23.1, "lowest_plasma_frequency_eV": 3.29, "highest_plasma_frequency_eV": 3.74, "resistivity_times_mean_free_path_along_best_axis_1e-16_ohm_m2": 20.7, "resistivity_times_mean_free_path_along_worst_axis_1e-16_ohm_m2": 26.2, "spin_polarisation_of_current_percent": 63}, "structure": {"cell": {"a": 5.896, "b": 3.817, "c": 6.643, "beta": 90.22}, "sites": [["Mn", "1a", 0, 0, 0], ["Mn", "1b", 0.0097, 0.5, 0.5256], ["Te", "1a", 0.2847, 0, 0.6792], ["Te", "1a", 0.7523, 0, 0.3467], ["Te", "1b", 0.2562, 0.5, 0.1822], ["Se", "1b", 0.7836, 0.5, 0.8429]], "relaxed_in": "r²SCAN+rVV10", "starting_structure": "a calculated one from the Open Quantum Materials Database"}, "ground_state": {"method": "r²SCAN+rVV10", "program": "dft", "energy_above_hull_meV_per_atom": 42, "magnetic_order": "ferromagnetic"}, "notes_on_the_results": {"notes": ["The plasma frequency is 3.74 eV along b, 3.43 at 19° from [101] and 3.29 at 23° from a, with a root mean square of 3.49.", "The resistivity times λ is 20.7 × 10⁻¹⁶ Ω m² along b, 23.2 at 5° from the normal to the ab plane and 26.2 at 5° from a, with a harmonic mean of 23.1.", "The mean plasma frequency is 3.15 eV for the majority spin and 1.51 eV for the minority spin, which add in squares. In these sums the two spins have 0.34 and 0.07 states per eV and atom, with root-mean-square velocities of 5.29 and 5.50 × 10⁵ m/s. With one relaxation time, the current's spin polarisation is 63%, in favour of the majority spin."]}, "run_times": {"this_property": ["r²SCAN+rVV10 single point with band energies, 6 runs (6 atoms, 600 k-points, spin-polarised): from 31 s (bands at 320 k-points) to 47 s (bands at 499 k-points) on 16 vCPUs (AMD EPYC), summing to 3.8 min.", "BoltzTraP2, band interpolation and Boltzmann transport, 3 runs (6 atoms): from 5 s (10 bands, 140 irreducible k-points) to 10 s (9 bands, 999 irreducible k-points) on 4 vCPUs (AMD EPYC), summing to 22 s.", "Together these used 62 vCPU-minutes."]}}